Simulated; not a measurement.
{"series": "On InF₃(01-12), one In atom takes one OCH₃ after another", "what_changes": "their number", "about": "These values are gathered from the members' own records, and the series may have further members that aren't given here. A pair of members is compared in the methods that have both. The methods disagree on it if two put it in opposite orders, each by more than any stated margin, and it's otherwise too close to tell if one is within that margin. Signs are counted likewise. A percentage is null where the mean size is within the margin. Agreement between methods doesn't show that they're right.", "quantities": [{"quantity": "the energy to take up the last ligand from its acid, in eV", "methods_and_checks": ["A model of a step in thermal atomic layer etching. Materials and reagents are varied systematically, so this pair needn't be a known or workable etch. Each value is the energy of its equation's right side less the left, so a large positive one is a very unfavourable step. What isn't in square brackets is a gas. Each gas is the one written molecule, though some would condense or form dimers, as those of Al and Ga do strongly. Plane-wave PAW DFT, with no zero-point terms. Learned potentials proposed the structures, r²SCAN+rVV10 converged them, and any other method is a single point on those. RPBE has no dispersion term, so can put a state that dispersion binds, as it does a large adsorbed molecule, far too high. This sort missed our check against the temperatures at which chlorosilanes and TiCl₄ begin to etch fluoride powders, which tests only an order. Over 17 cases, the energy of an atom's whole removal from one flat face in r²SCAN+rVV10 put 28 of 38 like pairs (74%) in the measured order, where the mark was 75% and chance gives 50%. Those cases rest on seven slabs, and no other ligand or sort of surface was tested. With two or more ligands on the atom, one search alone can miss a far lower form. "], "members": [{"member": "1", "note": "[surface] + CH₃OH → [In with 1 OCH₃] + HF.", "r²SCAN+rVV10": 0.14, "HSE06-D3(BJ)": 0.09, "rev-vdW-DF2": 0.07, "RPBE": 0.34, "ωB97M-V": 0.11}, {"member": "2", "note": "[In with 1 OCH₃] + CH₃OH → [In with 2 OCH₃] + HF.", "r²SCAN+rVV10": 0.23, "HSE06-D3(BJ)": 0.21, "rev-vdW-DF2": 0.16, "RPBE": 0.52, "ωB97M-V": 0.19}, {"member": "3", "note": "[In with 2 OCH₃] + CH₃OH → [In with 3 OCH₃] + HF.", "r²SCAN+rVV10": 0.32, "HSE06-D3(BJ)": 0.29, "rev-vdW-DF2": 0.29, "RPBE": 0.71, "ωB97M-V": 0.27}], "agreement": {"margin": 0.03, "all methods but RPBE": {"on_each_member's_sign": {"agree": 3, "disagree": 0}, "on_each_pair's_order": {"agree": 3, "disagree": 0}}, "all methods": {"on_each_member's_sign": {"agree": 3, "disagree": 0}, "on_each_pair's_order": {"agree": 3, "disagree": 0}}, "HSE06-D3(BJ) against r²SCAN+rVV10": {"on_each_member's_sign": {"agree": 3, "disagree": 0}, "on_each_pair's_order": {"agree": 3, "disagree": 0}, "mean_difference": -0.0333, "mean_absolute_difference_as_percent_of_the_mean_size": 14.5, "mean_absolute_difference_in_changes_between_members_as_percent_of_their_mean_size": 16.7}, "rev-vdW-DF2 against r²SCAN+rVV10": {"on_each_member's_sign": {"agree": 3, "disagree": 0}, "on_each_pair's_order": {"agree": 3, "disagree": 0}, "mean_difference": -0.0567, "mean_absolute_difference_as_percent_of_the_mean_size": 24.6, "mean_absolute_difference_in_changes_between_members_as_percent_of_their_mean_size": 22.2}, "ωB97M-V against r²SCAN+rVV10": {"on_each_member's_sign": {"agree": 3, "disagree": 0}, "on_each_pair's_order": {"agree": 3, "disagree": 0}, "mean_difference": -0.04, "mean_absolute_difference_as_percent_of_the_mean_size": 17.4, "mean_absolute_difference_in_changes_between_members_as_percent_of_their_mean_size": 11.1}, "RPBE against r²SCAN+rVV10": {"on_each_member's_sign": {"agree": 3, "disagree": 0}, "on_each_pair's_order": {"agree": 3, "disagree": 0}, "mean_difference": 0.293, "mean_absolute_difference_as_percent_of_the_mean_size": 127.5, "mean_absolute_difference_in_changes_between_members_as_percent_of_their_mean_size": 105.6}}}, {"quantity": "the energy for the atom to leave with its ligands, in eV", "methods_and_checks": ["A model of a step in thermal atomic layer etching. Materials and reagents are varied systematically, so this pair needn't be a known or workable etch. Each value is the energy of its equation's right side less the left, so a large positive one is a very unfavourable step. What isn't in square brackets is a gas. Each gas is the one written molecule, though some would condense or form dimers, as those of Al and Ga do strongly. Plane-wave PAW DFT, with no zero-point terms. Learned potentials proposed the structures, r²SCAN+rVV10 converged them, and any other method is a single point on those. RPBE has no dispersion term, so can put a state that dispersion binds, as it does a large adsorbed molecule, far too high. This sort missed our check against the temperatures at which chlorosilanes and TiCl₄ begin to etch fluoride powders, which tests only an order. Over 17 cases, the energy of an atom's whole removal from one flat face in r²SCAN+rVV10 put 28 of 38 like pairs (74%) in the measured order, where the mark was 75% and chance gives 50%. Those cases rest on seven slabs, and no other ligand or sort of surface was tested. With two or more ligands on the atom, one search alone can miss a far lower form. "], "members": [{"member": "1", "note": "[In with 1 OCH₃] → [vacancy] + InF₂(OCH₃).", "r²SCAN+rVV10": 5.01, "HSE06-D3(BJ)": 4.6, "rev-vdW-DF2": 4.01, "RPBE": 2.47, "ωB97M-V": 4.87}, {"member": "2", "note": "[In with 2 OCH₃] → [vacancy] + InF(OCH₃)₂.", "r²SCAN+rVV10": 5.11, "HSE06-D3(BJ)": 4.71, "rev-vdW-DF2": 4.14, "RPBE": 2.33, "ωB97M-V": 5.02}, {"member": "3", "note": "[In with 3 OCH₃] → [vacancy] + In(OCH₃)₃.", "r²SCAN+rVV10": 5.24, "HSE06-D3(BJ)": 4.82, "rev-vdW-DF2": 4.25, "RPBE": 2.09, "ωB97M-V": 5.18}], "agreement": {"margin": 0.03, "all methods but RPBE": {"on_each_member's_sign": {"agree": 3, "disagree": 0}, "on_each_pair's_order": {"agree": 3, "disagree": 0}}, "all methods": {"on_each_member's_sign": {"agree": 3, "disagree": 0}, "on_each_pair's_order": {"agree": 0, "disagree": 3}}, "HSE06-D3(BJ) against r²SCAN+rVV10": {"on_each_member's_sign": {"agree": 3, "disagree": 0}, "on_each_pair's_order": {"agree": 3, "disagree": 0}, "mean_difference": -0.41, "mean_absolute_difference_as_percent_of_the_mean_size": 8.0, "mean_absolute_difference_in_changes_between_members_as_percent_of_their_mean_size": 8.7}, "rev-vdW-DF2 against r²SCAN+rVV10": {"on_each_member's_sign": {"agree": 3, "disagree": 0}, "on_each_pair's_order": {"agree": 3, "disagree": 0}, "mean_difference": -0.987, "mean_absolute_difference_as_percent_of_the_mean_size": 19.3, "mean_absolute_difference_in_changes_between_members_as_percent_of_their_mean_size": 13.0}, "ωB97M-V against r²SCAN+rVV10": {"on_each_member's_sign": {"agree": 3, "disagree": 0}, "on_each_pair's_order": {"agree": 3, "disagree": 0}, "mean_difference": -0.0967, "mean_absolute_difference_as_percent_of_the_mean_size": 1.9, "mean_absolute_difference_in_changes_between_members_as_percent_of_their_mean_size": 34.8}, "RPBE against r²SCAN+rVV10": {"on_each_member's_sign": {"agree": 3, "disagree": 0}, "on_each_pair's_order": {"agree": 0, "disagree": 3}, "mean_difference": -2.82, "mean_absolute_difference_as_percent_of_the_mean_size": 55.1, "mean_absolute_difference_in_changes_between_members_as_percent_of_their_mean_size": 265.2}}}, {"quantity": "the energy of the whole removal from this site, in eV", "methods_and_checks": ["A model of a step in thermal atomic layer etching. Materials and reagents are varied systematically, so this pair needn't be a known or workable etch. Each value is the energy of its equation's right side less the left, so a large positive one is a very unfavourable step. What isn't in square brackets is a gas. Each gas is the one written molecule, though some would condense or form dimers, as those of Al and Ga do strongly. Plane-wave PAW DFT, with no zero-point terms. Learned potentials proposed the structures, r²SCAN+rVV10 converged them, and any other method is a single point on those. RPBE has no dispersion term, so can put a state that dispersion binds, as it does a large adsorbed molecule, far too high. This sort missed our check against the temperatures at which chlorosilanes and TiCl₄ begin to etch fluoride powders, which tests only an order. Over 17 cases, the energy of an atom's whole removal from one flat face in r²SCAN+rVV10 put 28 of 38 like pairs (74%) in the measured order, where the mark was 75% and chance gives 50%. Those cases rest on seven slabs, and no other ligand or sort of surface was tested. With two or more ligands on the atom, one search alone can miss a far lower form. "], "members": [{"member": "1", "note": "[surface] + CH₃OH → [vacancy] + InF₂(OCH₃) + HF.", "r²SCAN+rVV10": 5.15, "HSE06-D3(BJ)": 4.68, "rev-vdW-DF2": 4.08, "RPBE": 2.8, "ωB97M-V": 4.98}, {"member": "2", "note": "[surface] + 2 CH₃OH → [vacancy] + InF(OCH₃)₂ + 2 HF.", "r²SCAN+rVV10": 5.47, "HSE06-D3(BJ)": 5.0, "rev-vdW-DF2": 4.37, "RPBE": 3.19, "ωB97M-V": 5.32}, {"member": "3", "note": "[surface] + 3 CH₃OH → [vacancy] + In(OCH₃)₃ + 3 HF.", "r²SCAN+rVV10": 5.92, "HSE06-D3(BJ)": 5.41, "rev-vdW-DF2": 4.78, "RPBE": 3.65, "ωB97M-V": 5.75}], "agreement": {"margin": 0.03, "all methods but RPBE": {"on_each_member's_sign": {"agree": 3, "disagree": 0}, "on_each_pair's_order": {"agree": 3, "disagree": 0}}, "all methods": {"on_each_member's_sign": {"agree": 3, "disagree": 0}, "on_each_pair's_order": {"agree": 3, "disagree": 0}}, "HSE06-D3(BJ) against r²SCAN+rVV10": {"on_each_member's_sign": {"agree": 3, "disagree": 0}, "on_each_pair's_order": {"agree": 3, "disagree": 0}, "mean_difference": -0.483, "mean_absolute_difference_as_percent_of_the_mean_size": 8.8, "mean_absolute_difference_in_changes_between_members_as_percent_of_their_mean_size": 5.2}, "rev-vdW-DF2 against r²SCAN+rVV10": {"on_each_member's_sign": {"agree": 3, "disagree": 0}, "on_each_pair's_order": {"agree": 3, "disagree": 0}, "mean_difference": -1.1, "mean_absolute_difference_as_percent_of_the_mean_size": 20.0, "mean_absolute_difference_in_changes_between_members_as_percent_of_their_mean_size": 9.1}, "ωB97M-V against r²SCAN+rVV10": {"on_each_member's_sign": {"agree": 3, "disagree": 0}, "on_each_pair's_order": {"agree": 3, "disagree": 0}, "mean_difference": -0.163, "mean_absolute_difference_as_percent_of_the_mean_size": 3.0, "mean_absolute_difference_in_changes_between_members_as_percent_of_their_mean_size": 2.6}, "RPBE against r²SCAN+rVV10": {"on_each_member's_sign": {"agree": 3, "disagree": 0}, "on_each_pair's_order": {"agree": 3, "disagree": 0}, "mean_difference": -2.3, "mean_absolute_difference_as_percent_of_the_mean_size": 41.7, "mean_absolute_difference_in_changes_between_members_as_percent_of_their_mean_size": 10.4}}}, {"quantity": "the energy of the whole removal from the bulk crystal, in eV", "methods_and_checks": ["A model of a step in thermal atomic layer etching. Materials and reagents are varied systematically, so this pair needn't be a known or workable etch. Each value is the energy of its equation's right side less the left, so a large positive one is a very unfavourable step. What isn't in square brackets is a gas. Each gas is the one written molecule, though some would condense or form dimers, as those of Al and Ga do strongly. Plane-wave PAW DFT, with no zero-point terms. Learned potentials proposed the structures, r²SCAN+rVV10 converged them, and any other method is a single point on those. RPBE has no dispersion term, so can put a state that dispersion binds, as it does a large adsorbed molecule, far too high. This sort missed our check against the temperatures at which chlorosilanes and TiCl₄ begin to etch fluoride powders, which tests only an order. Over 17 cases, the energy of an atom's whole removal from one flat face in r²SCAN+rVV10 put 28 of 38 like pairs (74%) in the measured order, where the mark was 75% and chance gives 50%. Those cases rest on seven slabs, and no other ligand or sort of surface was tested. With two or more ligands on the atom, one search alone can miss a far lower form. "], "members": [{"member": "1", "note": "[In's share of the crystal] + CH₃OH → InF₂(OCH₃) + HF.", "r²SCAN+rVV10": 3.96, "HSE06-D3(BJ)": 3.6, "rev-vdW-DF2": 3.17, "RPBE": 2.26, "ωB97M-V": 3.81}, {"member": "2", "note": "[In's share of the crystal] + 2 CH₃OH → InF(OCH₃)₂ + 2 HF.", "r²SCAN+rVV10": 4.28, "HSE06-D3(BJ)": 3.92, "rev-vdW-DF2": 3.46, "RPBE": 2.64, "ωB97M-V": 4.15}, {"member": "3", "note": "[In's share of the crystal] + 3 CH₃OH → In(OCH₃)₃ + 3 HF.", "r²SCAN+rVV10": 4.73, "HSE06-D3(BJ)": 4.33, "rev-vdW-DF2": 3.87, "RPBE": 3.11, "ωB97M-V": 4.59}], "agreement": {"margin": 0.03, "all methods but RPBE": {"on_each_member's_sign": {"agree": 3, "disagree": 0}, "on_each_pair's_order": {"agree": 3, "disagree": 0}}, "all methods": {"on_each_member's_sign": {"agree": 3, "disagree": 0}, "on_each_pair's_order": {"agree": 3, "disagree": 0}}, "HSE06-D3(BJ) against r²SCAN+rVV10": {"on_each_member's_sign": {"agree": 3, "disagree": 0}, "on_each_pair's_order": {"agree": 3, "disagree": 0}, "mean_difference": -0.373, "mean_absolute_difference_as_percent_of_the_mean_size": 8.6, "mean_absolute_difference_in_changes_between_members_as_percent_of_their_mean_size": 5.2}, "rev-vdW-DF2 against r²SCAN+rVV10": {"on_each_member's_sign": {"agree": 3, "disagree": 0}, "on_each_pair's_order": {"agree": 3, "disagree": 0}, "mean_difference": -0.823, "mean_absolute_difference_as_percent_of_the_mean_size": 19.0, "mean_absolute_difference_in_changes_between_members_as_percent_of_their_mean_size": 9.1}, "ωB97M-V against r²SCAN+rVV10": {"on_each_member's_sign": {"agree": 3, "disagree": 0}, "on_each_pair's_order": {"agree": 3, "disagree": 0}, "mean_difference": -0.14, "mean_absolute_difference_as_percent_of_the_mean_size": 3.2, "mean_absolute_difference_in_changes_between_members_as_percent_of_their_mean_size": 2.6}, "RPBE against r²SCAN+rVV10": {"on_each_member's_sign": {"agree": 3, "disagree": 0}, "on_each_pair's_order": {"agree": 3, "disagree": 0}, "mean_difference": -1.65, "mean_absolute_difference_as_percent_of_the_mean_size": 38.2, "mean_absolute_difference_in_changes_between_members_as_percent_of_their_mean_size": 10.4}}}, {"quantity": "the energy to take up the last ligand from another reagent, in eV", "methods_and_checks": ["A model of a step in thermal atomic layer etching. Materials and reagents are varied systematically, so this pair needn't be a known or workable etch. Each value is the energy of its equation's right side less the left, so a large positive one is a very unfavourable step. What isn't in square brackets is a gas. Each gas is the one written molecule, though some would condense or form dimers, as those of Al and Ga do strongly. Plane-wave PAW DFT, with no zero-point terms. Learned potentials proposed the structures, r²SCAN+rVV10 converged them, and any other method is a single point on those. RPBE has no dispersion term, so can put a state that dispersion binds, as it does a large adsorbed molecule, far too high. This sort missed our check against the temperatures at which chlorosilanes and TiCl₄ begin to etch fluoride powders, which tests only an order. Over 17 cases, the energy of an atom's whole removal from one flat face in r²SCAN+rVV10 put 28 of 38 like pairs (74%) in the measured order, where the mark was 75% and chance gives 50%. Those cases rest on seven slabs, and no other ligand or sort of surface was tested. With two or more ligands on the atom, one search alone can miss a far lower form. "], "members": [{"member": "1", "note": "[surface] + Si(CH₃)₃(OCH₃) → [In with 1 OCH₃] + SiF(CH₃)₃.", "r²SCAN+rVV10": -0.41, "HSE06-D3(BJ)": -0.42, "rev-vdW-DF2": -0.43, "RPBE": -0.28, "ωB97M-V": -0.41}, {"member": "2", "note": "[In with 1 OCH₃] + Si(CH₃)₃(OCH₃) → [In with 2 OCH₃] + SiF(CH₃)₃.", "r²SCAN+rVV10": -0.32, "HSE06-D3(BJ)": -0.3, "rev-vdW-DF2": -0.34, "RPBE": -0.1, "ωB97M-V": -0.33}, {"member": "3", "note": "[In with 2 OCH₃] + Si(CH₃)₃(OCH₃) → [In with 3 OCH₃] + SiF(CH₃)₃.", "r²SCAN+rVV10": -0.22, "HSE06-D3(BJ)": -0.22, "rev-vdW-DF2": -0.21, "RPBE": 0.09, "ωB97M-V": -0.24}], "agreement": {"margin": 0.03, "all methods but RPBE": {"on_each_member's_sign": {"agree": 3, "disagree": 0}, "on_each_pair's_order": {"agree": 3, "disagree": 0}}, "all methods": {"on_each_member's_sign": {"agree": 2, "disagree": 1}, "on_each_pair's_order": {"agree": 3, "disagree": 0}}, "HSE06-D3(BJ) against r²SCAN+rVV10": {"on_each_member's_sign": {"agree": 3, "disagree": 0}, "on_each_pair's_order": {"agree": 3, "disagree": 0}, "mean_difference": 0.00333, "mean_absolute_difference_as_percent_of_the_mean_size": 3.2, "mean_absolute_difference_in_changes_between_members_as_percent_of_their_mean_size": 15.8}, "rev-vdW-DF2 against r²SCAN+rVV10": {"on_each_member's_sign": {"agree": 3, "disagree": 0}, "on_each_pair's_order": {"agree": 3, "disagree": 0}, "mean_difference": -0.01, "mean_absolute_difference_as_percent_of_the_mean_size": 5.3, "mean_absolute_difference_in_changes_between_members_as_percent_of_their_mean_size": 15.8}, "ωB97M-V against r²SCAN+rVV10": {"on_each_member's_sign": {"agree": 3, "disagree": 0}, "on_each_pair's_order": {"agree": 3, "disagree": 0}, "mean_difference": -0.01, "mean_absolute_difference_as_percent_of_the_mean_size": 3.2, "mean_absolute_difference_in_changes_between_members_as_percent_of_their_mean_size": 10.5}, "RPBE against r²SCAN+rVV10": {"on_each_member's_sign": {"agree": 2, "disagree": 1}, "on_each_pair's_order": {"agree": 3, "disagree": 0}, "mean_difference": 0.22, "mean_absolute_difference_as_percent_of_the_mean_size": 69.5, "mean_absolute_difference_in_changes_between_members_as_percent_of_their_mean_size": 94.7}}}, {"quantity": "the energy of the whole removal from this site by that reagent, in eV", "methods_and_checks": ["A model of a step in thermal atomic layer etching. Materials and reagents are varied systematically, so this pair needn't be a known or workable etch. Each value is the energy of its equation's right side less the left, so a large positive one is a very unfavourable step. What isn't in square brackets is a gas. Each gas is the one written molecule, though some would condense or form dimers, as those of Al and Ga do strongly. Plane-wave PAW DFT, with no zero-point terms. Learned potentials proposed the structures, r²SCAN+rVV10 converged them, and any other method is a single point on those. RPBE has no dispersion term, so can put a state that dispersion binds, as it does a large adsorbed molecule, far too high. This sort missed our check against the temperatures at which chlorosilanes and TiCl₄ begin to etch fluoride powders, which tests only an order. Over 17 cases, the energy of an atom's whole removal from one flat face in r²SCAN+rVV10 put 28 of 38 like pairs (74%) in the measured order, where the mark was 75% and chance gives 50%. Those cases rest on seven slabs, and no other ligand or sort of surface was tested. With two or more ligands on the atom, one search alone can miss a far lower form. "], "members": [{"member": "1", "note": "[surface] + Si(CH₃)₃(OCH₃) → [vacancy] + InF₂(OCH₃) + SiF(CH₃)₃.", "r²SCAN+rVV10": 4.6, "HSE06-D3(BJ)": 4.18, "rev-vdW-DF2": 3.58, "RPBE": 2.19, "ωB97M-V": 4.46}, {"member": "2", "note": "[surface] + 2 Si(CH₃)₃(OCH₃) → [vacancy] + InF(OCH₃)₂ + 2 SiF(CH₃)₃.", "r²SCAN+rVV10": 4.38, "HSE06-D3(BJ)": 3.99, "rev-vdW-DF2": 3.37, "RPBE": 1.96, "ωB97M-V": 4.29}, {"member": "3", "note": "[surface] + 3 Si(CH₃)₃(OCH₃) → [vacancy] + In(OCH₃)₃ + 3 SiF(CH₃)₃.", "r²SCAN+rVV10": 4.28, "HSE06-D3(BJ)": 3.89, "rev-vdW-DF2": 3.27, "RPBE": 1.81, "ωB97M-V": 4.21}], "agreement": {"margin": 0.03, "all methods but RPBE": {"on_each_member's_sign": {"agree": 3, "disagree": 0}, "on_each_pair's_order": {"agree": 3, "disagree": 0}}, "all methods": {"on_each_member's_sign": {"agree": 3, "disagree": 0}, "on_each_pair's_order": {"agree": 3, "disagree": 0}}, "HSE06-D3(BJ) against r²SCAN+rVV10": {"on_each_member's_sign": {"agree": 3, "disagree": 0}, "on_each_pair's_order": {"agree": 3, "disagree": 0}, "mean_difference": -0.4, "mean_absolute_difference_as_percent_of_the_mean_size": 9.0, "mean_absolute_difference_in_changes_between_members_as_percent_of_their_mean_size": 9.4}, "rev-vdW-DF2 against r²SCAN+rVV10": {"on_each_member's_sign": {"agree": 3, "disagree": 0}, "on_each_pair's_order": {"agree": 3, "disagree": 0}, "mean_difference": -1.01, "mean_absolute_difference_as_percent_of_the_mean_size": 22.9, "mean_absolute_difference_in_changes_between_members_as_percent_of_their_mean_size": 3.1}, "ωB97M-V against r²SCAN+rVV10": {"on_each_member's_sign": {"agree": 3, "disagree": 0}, "on_each_pair's_order": {"agree": 3, "disagree": 0}, "mean_difference": -0.1, "mean_absolute_difference_as_percent_of_the_mean_size": 2.3, "mean_absolute_difference_in_changes_between_members_as_percent_of_their_mean_size": 21.9}, "RPBE against r²SCAN+rVV10": {"on_each_member's_sign": {"agree": 3, "disagree": 0}, "on_each_pair's_order": {"agree": 3, "disagree": 0}, "mean_difference": -2.43, "mean_absolute_difference_as_percent_of_the_mean_size": 55.1, "mean_absolute_difference_in_changes_between_members_as_percent_of_their_mean_size": 18.8}}}]}